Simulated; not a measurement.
{"formula": "Nb4Sn2CN", "space_group": "P-3m1", "property": "optical response and colour of a metal", "method": {"name": "r²SCAN", "program": "dft", "known_error": "In our tests on 21 metals, its reflectance near 633 nm missed the measured one by 4 percentage points in the median, but by 19 to 28 in copper, TiN and AuAl₂, and in an earlier test by 38 in VN."}, "notes": ["The spectrum is that of independent particles, without local fields or spin–orbit coupling. The free electrons' damping isn't calculated, but taken as 0.1 eV. The transitions between bands are smeared by 0.1 eV, and their lifetimes, which would smooth peaks and dips, are left out.", "A reflectance is a flat surface's at normal incidence, and the colour is that of its mirror reflection in daylight. They and ε are means over polarisations. The film is free-standing and has that mean ε, and the sunlight is AM1.5G. The sphere is far smaller than the wavelength, and a value for a range is a mean over photon energy.", "The lowest plasmon is taken as the first energy at which ε₁ rises through zero with an ε₂ under 2, or under 5 if that zero is sharp. The strongest peak of energy loss can lie far higher. Over 8 eV ε₁ often grazes zero, so the plasmon can be many eV wide, and another zero could have counted. Its energy hasn't been tested against measurement."], "structure": {"cell": {"a": 3.273, "c": 13.62}, "sites": [["Nb", "2d", "1/3", "2/3", 0.0833], ["Nb", "2d", "1/3", "2/3", 0.4209], ["Sn", "2d", "1/3", "2/3", 0.7476], ["C", "1a", 0, 0, 0], ["N", "1b", 0, 0, 0.5]], "relaxed_in": "r²SCAN", "starting_structure": "a calculated one from the Open Quantum Materials Database"}, "values": {"unscreened_plasma_energy_of_free_electrons_eV": 5.32, "least_unscreened_plasma_energy_over_polarisations_eV": 4.23, "polarisation_of_plasmon_and_onset": "across c", "lowest_plasmon_eV": 18.09, "interband_onset_eV": null, "reflectance_percent": {"450 nm": 47, "550 nm": 50, "633 nm": 58, "650 nm": 60}, "permittivity_at_633_nm": {"ε1": -5.3, "ε2": 17}, "interband_ε2": {"0.5 eV": 83, "0.75 eV": 41, "1 eV": 35, "1.25 eV": 29, "1.5 eV": 27, "2 eV": 16, "3 eV": 14, "5 eV": 12}, "plasmonic_quality_−ε1/ε2_at_633_nm": 0.31, "colour_CIELAB": {"L*": 77, "a*": 2, "b*": 4, "C*": 5}, "sunlight_absorbed_by_an_opaque_piece_percent": 38, "daylight_through_a_10_nm_film_percent": 27, "width_of_hyperbolic_range_eV": 0.0, "absorption_of_a_small_sphere_in_water_um2_per_um3": {"400 to 700 nm": 16, "700 to 1350 nm": 4.6}, "mean_interband_ε2_from_800_to_2500_nm": 38}, "ground_state": {"method": "r²SCAN", "program": "dft", "energy_above_hull_meV_per_atom": 76, "magnetic_order": "none"}, "notes_on_the_results": {"notes": ["The free electrons' plasma energy is 5.32 eV (5.8 across c and 4.2 along c). The plasmon is given for light polarised across c, where the crystal conducts best. That polarisation's ε₁ first rises through zero at 2.18 eV, but with an ε₂ of 13 that is too damped to count as a plasmon. The lowest zero that is sharp, or has little loss, is the plasmon at 18.09 eV.", "For light polarised across c, the ε₂ of the transitions between bands is already over 1 at 0.3 eV, the lowest energy that is looked at, so no onset is given. A clear window, in which it stays under 1 just above the plasmon, is looked for only where the plasmon lies under 5 eV.", "At 633 nm, depending on the polarisation, it reflects 56% across c and 62% along c, a contrast of 5 points by the unrounded values.", "The absorption of a small sphere of it in water has no strong, clear peak between 0.5 and 5 eV, but rises to 43 μm² per μm³ by 5 eV. The sphere's plasmon needs ε₁ near −3.5 and a small ε₂.", "From 2.18 eV to 3.71 eV, ε₁ is negative for one polarisation and positive for another, and that is the widest of several such stretches. But to count as hyperbolic it has to be larger in size than ε₂ in both, and no such range is 0.05 eV wide. Within that stretch it comes nearest at 3.52 eV, where ε is 2.7 + 14i across c and −2.0 + 11i along c."]}, "run_times": {"this_property": ["r²SCAN single point with independent-particle optics (8 atoms, 676 k-points, 105 bands, k·p interpolation between the k-points): 72 s on 4 vCPUs (AMD EPYC)."]}}